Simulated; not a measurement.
{"formula": "LiInP2O7", "space_group": "P2_1", "property": "surface energy and band edges", "of": {"face": "(1 0 0)", "termination": "O, with O at 0.95 Å beneath it as cut"}, "method": {"name": "r²SCAN on a slab, with HSE06 for the band edges that are marked so", "program": "dft", "known_error": "In our tests on ten faces, ionisation energies were on average 0.4 eV off in HSE06 and 0.8 in r²SCAN, and up to 1.1 and 1.7 too low (MgO), and seven faces' affinities 0.3 and 0.4 eV off on average, and up to 0.9 and 1.2; the surface energy is untested."}, "notes": ["The band edges are the crystal's own, and leave out the face's states in the gap.", "The cut isn't flat, but goes round some atoms.", "The cut breaks 6.7 In–O (2.11 to 2.19 Å) and 3.3 Li–O (2.03 Å) bonds per nm², for the two new faces together.", "The slab is bare and stoichiometric. A learned potential (PET-OMat) chose its cut and starting positions, from which r²SCAN relaxed it, with its middle held. A reconstruction may have been missed.", "The remaining notes are on the crystal's structure and ground state.", "The gap in r²SCAN is typically 20 to 30% too narrow, by our tests."], "caution": "Some of these results are doubtful; see the notes after them.", "values": {"surface_energy_J_per_m2": 0.67, "ionisation_energy_eV": 7.92, "electron_affinity_eV": 2.9, "ionisation_energy_hse06_eV": 8.79, "electron_affinity_hse06_eV": 2.59, "gap_at_face_eV": 3.92, "filled_surface_states_above_valence_top_eV": 0.45, "empty_surface_states_below_conduction_bottom_eV": 0.65, "tensile_surface_stress_averaged_over_directions_N_per_m": 0.1, "outer_atoms_move_out_from_slab_middle_A": {"O": -0.11}}, "structure": {"cell": {"a": 4.915, "b": 8.461, "c": 7.098, "beta": 109.65}, "sites": [["Li", "2a", 0.1883, 0, 0.1676], ["In", "2a", 0.2165, 0.3579, 0.2326], ["P", "2a", 0.2012, 0.0706, 0.5776], ["P", "2a", 0.4039, 0.6771, 0.0314], ["O", "2a", 0.0682, 0.5444, 0.3697], ["O", "2a", 0.1377, 0.1524, 0.3766], ["O", "2a", 0.2101, 0.8226, 0.9934], ["O", "2a", 0.2336, 0.5234, 0.0047], ["O", "2a", 0.3658, 0.9183, 0.5802], ["O", "2a", 0.3915, 0.1751, 0.0885], ["O", "2a", 0.4051, 0.1939, 0.7365]], "relaxed_in": "r²SCAN", "starting_structure": "a calculated one from the Materials Project", "slab": {"atoms": 110, "thickness_A": 23.1, "surface_cell": {"a": 7.1, "b": 8.46, "gamma": 90.0}}}, "ground_state": {"method": "r²SCAN", "program": "dft", "energy_above_hull_meV_per_atom": 0, "magnetic_order": "none"}, "notes_on_the_results": {"notes": ["Relaxing moves Li atoms by up to 1.7 Å, so the values are of a face that has rearranged, and may no longer end as it was cut."]}, "run_times": {"this_property": ["The learned potential PET-OMat, first guess at the structure, which DFT may not use (22 atoms): 10 s on 4 vCPUs (AMD EPYC).", "The learned potential PET-OMat, screening and relaxations of candidate slabs, 4 runs (at most 128 atoms): from 2.9 min (1 face) to 12 min (12 faces) on 16 vCPUs, summing to 22 min.", "r²SCAN relaxation in a fixed cell, 7 runs (cell with vacuum): from 31 s (44 atoms, 8 k-points, 8 steps) to 5.8 min (132 atoms, 24 k-points, 6 steps) on 16 vCPUs (AMD EPYC), summing to 17 min.", "r²SCAN single point, 16 runs: from 11 s (44 atoms, 3×3×3 k-mesh) to 9.1 min (132 atoms, 48 k-points, cell with vacuum) on 16 vCPUs (AMD EPYC), summing to 29 min.", "r²SCAN single point, 4 runs: from 15 s (22 atoms, 54 k-points) to 30 s (44 atoms, 6 k-points, cell with vacuum) on 4 vCPUs (AMD EPYC), summing to 89 s.", "r²SCAN single point with band energies, 3 runs (cell with vacuum): from 35 s (66 atoms, 15 k-points, bands at 22 k-points) to 13 min (132 atoms, 48 k-points, bands at 17 k-points) on 16 vCPUs (AMD EPYC), summing to 15 min.", "r²SCAN single point with band energies, 2 runs (22 atoms, bands at 1 k-point): 13 s (24 k-points) and 13 s (36 k-points) on 4 vCPUs (AMD EPYC).", "HSE06 single point with band energies (22 atoms, 24 k-points, bands at 1 k-point): 22 s on 16 vCPUs (AMD EPYC).", "HSE06 single point, 3 runs (cell with vacuum): from 33 s (44 atoms, 6 k-points) to 3.8 min (88 atoms, 9 k-points) on 16 vCPUs (AMD EPYC), summing to 5.3 min.", "Together these used 24 vCPU-hours.", "These runs were for 4 cuts of its faces together."]}}